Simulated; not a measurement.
{"formula": "Ba3Mg2In4", "space_group": "C2/m", "property": "Bader charges", "method": {"name": "r²SCAN, with Bader's analysis of the density", "program": "our DFT code", "known_error": "In our tests on over 100 crystals, our DFT code's and VASP's mean charges of an element differed by 0.01 e in the median, and by about 0.3 e at most, in perchlorates, where our DFT code's match a calculation with all the electrons."}, "notes": ["Sites are numbered by element in the order of the structure's list, and are given only where an element's atoms differ by 0.05 e or more.", "A Bader charge is not an oxidation state: in a salt it's usually smaller, and in an alloy it also counts how the atoms share the space.", "Our own script averages the atoms' charges, and gives any maximum of the density on a bond between two like atoms of a non-metal or metalloid to those atoms.", "Electrons between the atoms, as in an electride, count as an atom's unless the density has a maximum there."], "values": {"mean_charges_e": {"Ba": 1.18, "Mg": 1.11, "In": -1.44}, "charges_of_unlike_sites_e": {"Ba1": 1.25, "Ba2": 1.15, "In1": -1.69, "In2": -1.2}, "mean_basin_volumes_Å3": {"Ba": 31.7, "Mg": 13.5, "In": 47.7}}, "structure": {"cell": {"a": 12.662, "b": 5.148, "c": 10.035, "beta": 106.78}, "sites": [["Ba", "2a", 0, 0, 0], ["Ba", "4i", 0.3653, 0, 0.312], ["Mg", "4i", 0.3286, 0, 0.6603], ["In", "4i", 0.0891, 0, 0.4196], ["In", "4i", 0.2718, 0, 0.9324]], "relaxed_in": "r²SCAN", "starting_structure": "a calculated one from the Alexandria database"}, "ground_state": {"method": "r²SCAN", "program": "our DFT code", "energy_above_hull_meV_per_atom": 51, "magnetic_order": "none"}, "run_times": {"this_property": ["Our DFT code, r²SCAN single point with Bader charges (9 atoms, 300 k-points): 13 s on 16 vCPUs (AMD EPYC)."]}}